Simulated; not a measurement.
{"formula": "CrZrNbO6", "space_group": "P4_2nm", "property": "band gap and magnetic moments under pressure", "method": {"name": "r²SCAN+U (U = 1 eV on Cr), from cells of slightly less and more volume with the shape and atoms relaxed, at 0 K", "program": "dft", "known_error": "In our tests of r²SCAN on nine mostly stiff crystals without moments, the gap's dE/d ln V was on average 1.0 eV from the measured one and its dE/dP 7 meV per GPa, though a soft crystal's error per GPa can be many times that, and those tests say nothing of a magnet's slopes."}, "notes": ["The remaining notes are on the crystal's structure and ground state.", "In our tests on oxides, the gap in r²SCAN with a U missed measured ones by 0.5 eV on average, and was about as often too wide as too narrow.", "r²SCAN+U can choose the wrong magnetic order, or give one to a crystal that really has none."], "structure": {"cell": {"a": 4.724, "c": 9.301}, "sites": [["Cr", "2a", 0, 0, 0], ["Zr", "2a", 0, 0, 0.3303], ["Nb", "2a", 0, 0, 0.6655], ["O", "4c", 0.1875, 0.1875, 0.8337], ["O", "4c", 0.1989, 0.1989, 0.5098], ["O", "4c", 0.2002, 0.2002, 0.1609]], "relaxed_in": "r²SCAN+U (U = 1 eV on Cr)", "starting_structure": "a calculated one from the Alexandria database"}, "values": {"gap_slope_with_pressure_meV_per_GPa": -9.8, "gap_slope_with_log_volume_eV": 2.13, "least_direct_gap_slope_with_log_volume_eV": 1.63, "log_moment_slope_with_log_volume": 0.23, "hydrostatic_bulk_modulus_GPa": 216}, "ground_state": {"method": "r²SCAN+U", "program": "dft", "energy_above_hull_meV_per_atom": 40, "band_gap_eV": 2.34, "magnetic_order": "antiferromagnetic"}, "notes_on_the_results": {"notes": ["With 2% less and more volume (steps of 0.02 in ln V), and the shape and atoms relaxed, in the same magnetic order, the pressure changes by +4.54 and −4.12 GPa, which is a bulk modulus of 216 GPa. Each 1% of volume changes a by 0.40% and c by 0.21%.", "The r²SCAN+U gap changes by −45 meV when squeezed and by +40 meV when stretched, so dE/d ln V is 2.13 eV and dE/dP is −9.8 meV per GPa.", "The least direct gap changes by −35 meV when squeezed and by +30 meV when stretched, so its dE/d ln V is 1.63 eV and its dE/dP is −7.5 meV per GPa.", "The integral of the spin density's size, which is 0.35 μB per atom, changes by −0.45% when squeezed and by +0.46% when stretched, so d ln m/d ln V is 0.23."]}, "run_times": {"this_property": ["r²SCAN+U relaxation in a fixed cell, 7 runs (36 atoms, 90 k-points, spin-polarised): from 54 s (2 steps) to 2.2 min (6 steps) on 16 vCPUs (AMD EPYC), summing to 12 min.", "r²SCAN+U single point with band energies, 3 runs (36 atoms, 90 k-points, spin-polarised): from 98 s (bands at 71 k-points) to 1.8 min (bands at 83 k-points) on 16 vCPUs (AMD EPYC), summing to 5.1 min.", "Together these used 4.6 vCPU-hours."]}}